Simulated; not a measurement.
{"formula": "LaCo2Ni3", "space_group": "Cmmm", "property": "magnetocrystalline anisotropy and orbital moments", "method": {"name": "r²SCAN with spin–orbit coupling, in the projected form, by second variation, summed by tetrahedra, without the spins' canting", "program": "dft", "known_error": "On 20 ferromagnetic metals in our tests, given their measured structures and orders, it had the measured easy direction for 16 and the anisotropy constant within a factor of two for 10, but another order can reverse its sign. r²SCAN has no unique form for spins that can tilt. On 60 random magnets with small cells, in the DFT code but with smearing, older PAW data and coarser k-meshes, the spin–orbit part in its multicollinear form, which we trust less, differed from the projected form's by a median of 21%, and had the other sign for 6."}, "notes": ["The anisotropy field is 2K/M, the magnetic hardness is √(K/μ₀M²), and the bound on the energy product is for a coercivity as large as that field.", "The anisotropy is for 0 K, and includes the dipolar energy. We haven't tested the orbital moments against measurements.", "An element's sites are numbered as they come in the structure.", "The remaining notes are on the crystal's structure and ground state.", "r²SCAN puts the magnetic metals Cr, Fe and Co too low in energy beside many of their compounds, so one that has been made can seem unstable, most of all where that element is among its competing phases.", "r²SCAN can give a metal moments that are too large, or that the real one lacks, and can choose the wrong order."], "caution": "The crystal's structure or ground state is in some doubt; see the notes after the results.", "structure": {"cell": {"a": 4.792, "b": 9.091, "c": 3.979}, "sites": [["La", "2a", 0, 0, 0], ["Co", "4f", 0.25, 0.25, 0.5], ["Ni", "2c", 0.5, 0, 0.5], ["Ni", "4i", 0, 0.3184, 0]], "relaxed_in": "r²SCAN", "starting_structure": "a guess, made by putting other elements into another crystal's structure, and relaxing or resizing it with learned potentials"}, "values": {"anisotropy_constant_MJ_per_m3": 0.098, "anisotropy_energy_meV_per_magnetic_atom": 0.013, "easy_axis": "a", "hard_axis": "c", "direction_is_clear_of_the_k_point_error": true, "anisotropy_field_T": 0.42, "magnetic_hardness_parameter": 0.59, "bound_on_the_energy_product_kJ_per_m3": 69, "spin_magnetisation_T": 0.59, "orbital_moments_μB": {"spins along a": {"La": -0.016, "Co": 0.09, "Ni1": 0.039, "Ni2": 0.05}, "spins along b": {"La": -0.013, "Co": 0.074, "Ni1": 0.036, "Ni2": 0.044}}}, "ground_state": {"method": "r²SCAN", "program": "dft", "energy_above_hull_meV_per_atom": 51, "magnetic_order": "ferromagnetic"}, "notes_on_the_results": {"notes": ["Spin–orbit coupling is added to the collinear state by second variation. In r²SCAN the spin moments within atomic spheres are La −0.16, Co 1.87, Ni1 0.38, Ni2 0.57 μB. The magnetic atoms are taken to be those of Co and Ni2.", "The easiest direction is a. Spins along b cost 0.0132 meV per magnetic atom more, and along c, the hardest, 0.0876. The barrier between the first two is K = 0.098 MJ/m³, to within about 0.033 from the k-points and how they are summed.", "In meV per magnetic atom, the energy along b less that along a is made of −0.0099 from spin–orbit coupling in second variation with smearing, +0.0037 from removing the smearing and +0.0194 from the dipolar fields between the atoms (without a sample's shape). Half the change in each element's spin–orbit energy is La −0.0031, Co +0.0085, Ni −0.0170. That splits what two elements cause together equally between them, and would add up to the first part if second order were exact.", "Orbital moments are means over a site's atoms, projected on orthogonalised (Löwdin) atomic orbitals, in second variation, and positive where parallel to the atom's spin.", "The dipolar part is summed over the spin density of the run without spin–orbit coupling. It leaves out each atom's field on itself, taking an atom to be all the points that lie nearest to it. With touching spheres as the atoms, it would be +0.0197 meV per magnetic atom, in place of +0.0194.", "In its projected form, r²SCAN sees the spin density only along the direction that is being tested, so a tilt of the spins away from that direction has no exchange field. Symmetry lets the spins cant when they lie along some of these directions. The projected form leaves out the energy of that canting, which can exceed the whole anisotropy, and reverse its sign.", "The finest k-mesh has 4,096 points. The directions' energies are summed on it by tetrahedra, which have no smearing but converge more slowly with the k-mesh. The density, the spin and orbital moments and the elements' shares have a Gaussian smearing of 0.1 eV. The PAW data and the cutoff, of 561 eV, are the defaults of the DFT code.", "The remaining notes are on the crystal's structure and ground state.", "Learned potentials relaxed some other structures of this formula and put them higher, and DFT didn't calculate them, so one may still be lower."]}, "run_times": {"this_property": ["r²SCAN single point (6 atoms, 512 k-points, spin-polarised): 28 s on 4 vCPUs (Intel Xeon).", "NumPy and SciPy, dipolar sum over the spin density: 3 s on 4 vCPUs (Intel Xeon).", "r²SCAN single point with force-theorem magnetic anisotropy, continued from the converged state (6 atoms, 512 k-points, 4,096-point k-mesh for the non-self-consistent bands, spin-polarised): 5.8 min on 4 vCPUs (Intel Xeon).", "Together these used 25 vCPU-minutes."]}}